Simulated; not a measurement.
{"property": "capture of carriers at a defect's level", "host": "Hf₀.₅Zr₀.₅O₂ in hafnia's polar orthorhombic form, with Hf and Zr in alternate (001) planes", "formula": "HfZrO4", "space_group": "Pc", "defect": "Mg on a site of Hf next to Sc on a site of Hf", "symbol": "Mg_Hf–Sc_Hf", "level": "(-2/-3)", "series": ["Capture at the levels of Mg_Hf–Sc_Hf in Hf₀.₅Zr₀.₅O₂ in hafnia's polar orthorhombic form, with Hf and Zr in alternate (001) planes", "Capture at the (-2/-3) level of Mg_Hf in Hf₀.₅Zr₀.₅O₂ in hafnia's polar orthorhombic form, with Hf and Zr in alternate (001) planes, alone and with a neighbouring defect", "Capture at the (-2/-3) level of Sc_Hf in Hf₀.₅Zr₀.₅O₂ in hafnia's polar orthorhombic form, with Hf and Zr in alternate (001) planes, alone and with a neighbouring defect"], "method": "Every value is calculated by DFT, and not measured, in our plane-wave PAW DFT code. Each is under its method's name: the screened hybrid HSE06; DD-r²SCAN, which is r²SCAN with a share of 1/ε∞ = 0.205 of unscreened exact exchange; the middle-range hybrid HISS; or plain r²SCAN, whose gap is too narrow. The cell has 144 sites, on r²SCAN's lattice, with one mean-value k-point and smooth cutoffs centred on 510 eV (HSE06 and HISS) and 540 eV (DD-r²SCAN and r²SCAN). Each charge's start came from a search of many sites, shapes and spins in r²SCAN and HSE06, on an earlier build. HSE06 relaxed those starts. To find two states that a downhill path joins, one charge's structure is then given the other charge and relaxed. Each method relaxed both states at those spins, and followed each along the line through the minima, with closed shells kept unpolarised. Lower electronic states were searched for at both minima's structures, and not at the other points. The points take a looser SCF tolerance than the default, which moved a test's energy by under 0.2 meV. Where the carrier leaves its orbital on the defect, the difference of the two curves is extended as a straight line. Levels have Kumagai and Oba's correction (Phys. Rev. B 89, 195205), and count from that method's own band edges. The ions beyond the cell are added, as a second vibration that a point charge displaces, to the relaxation energies, Huang–Rhys factors, light, barriers and cross-sections. Cross-sections follow Alkauskas, Yan and Van de Walle (Phys. Rev. B 90, 075202), on each method's anharmonic curves. All take HSE06's electron–phonon coupling with the bands within 26 meV of the edge, uncorrected for the cell's charge, and a point charge's Sommerfeld factor at HSE06's harmonic mean mass. That analysis is by our own code. There is no spin–orbit coupling, dispersion term, vibrational entropy or narrowing of the gap by vibrations.", "lab_check": {"result": "This kind missed most of the marks that were set before it was compared with measurements. Only its levels passed. The figures are HSE06's, mostly for Si, Ge and GaN, and no gate oxide or silicon nitride was checked.", "levels": "Passed in HSE06 and DD-r²SCAN, and missed in the other two. 55 of 57 were found, and missed by 0.13 eV on average (10% of the gap), and by up to 0.67. DD-r²SCAN's missed by 0.13, HISS's by 0.18 and r²SCAN's by 0.28. Differences within a host missed by 0.14 eV, which is 90% of their mean size, though those over 0.2 eV had the right sign in 93% of pairs. The only three in oxides (Ga₂O₃ and ZnO) were all about 0.4 eV too shallow (34 to 71% of their depth). HSE06's gaps of GaN and AlN are 8% too narrow, and the other hybrids' 5 to 16% too wide. Oxides' gaps may be further off.", "relaxation_energies": "Missed. 20 were too large by 0.17 eV on average (53% of the measured mean), as an offset and not a factor, and the other hybrids' were larger still. In GaN about 0.07 eV of that comes from how the measured ones are defined. Changes within a host were good to 28%, and those over 0.1 eV had the right sign in 96% of pairs. Ten phonon energies were 37% too low, largely as they leave out the ions beyond the cell.", "light": "Missed. All 16 energies were too low, by 0.45 eV on average (17%; DD-r²SCAN's missed by 12% and HISS's by 11%) and by up to 1.3 in ZnO, though changes over 0.2 eV within a host all had the right sign. Ten widths in GaN were within 11% on average, but their order was unreliable.", "cross_sections": "Missed badly. 30 of 44 got a value. The 16 that release under three times their relaxation energy were off by a median factor of 10, and by up to 10⁵. The other 14 were off by a median factor of about 6,000, and by up to 10¹⁰ or more, nearly all too low, as were all 7 at attractive centres.", "barriers": "Missed. The cross-sections' own had a value for only 11, which missed by 0.02 eV on average, or as much as their size. Of the 16 classical barriers on the curves, 8 were under 0.1 eV, and the rest were 0.12 to 2.3 eV. So a high barrier or a small cross-section here doesn't show that the real capture is slow."}, "known_error": "A random sample, of 69 levels of 25 defects, was repeated in HSE06 in a cell about twice as large, at one k-point. In gaps over 2 eV the levels moved by 0.3% of the gap on average, the relaxation energies by 1.5% of their mean and the barriers by 5% of theirs. In narrower gaps those were 1.3%, 7% and 27%, the last mostly in a few cases. Cross-sections typically moved under twofold, but at worst by over 10⁵ (in Ge). By the later, fuller set of those repeats, about one in nine distances between the minima, and one in seven Huang–Rhys factors, moved by 10% or more. Searching 26 crossings in all coordinates changed their barriers by about 20% of their mean, and lowered 5 by over 0.1 eV. In a small cell, VASP's HSE06 repeated 172 sums of the two relaxation energies to 0.3% of their mean in the wider gaps, and to 0.5% in the narrower. In one more it ended in another electronic state, and was 55% higher. A barrier that rests on an extended curve is rough. Searching 61 defects again, with three times the random moves, found a lower state at 7 of their 183 stable charges (4%).", "definitions": "Q is the mass-weighted distance along the straight line from the higher charge's minimum (x = 0) to the lower's (x = 1). A charge's relaxation energy is its energy at the other's structure above its own minimum. Its phonon energy is from the cell's curvature along Q about that minimum, and its Huang–Rhys factor counts the phonons in its relaxation. A barrier on the curves is the least classical energy at which the two states meet, with the carrier at its band's edge. Tunnelling or a crossing off the line can make a real activation energy far lower, and a repulsive centre's field adds to it. Marcus's is (released − λ)²/4λ, for the mean relaxation energy λ, where the two are within twofold. A capture is inverted if it releases more than the final charge's relaxation energy. Light's energies are vertical ones, between the level and that band's edge. They're given where they lie in the gap and both charges keep the carrier on the defect, and don't show that it glows. A width is at half height, for a Gaussian. It takes one vibration along the line for all those in the cell, and so is narrower than they would give wherever soft and stiff ones both take part. A cross-section is for direct capture by many phonons alone, into one final structure, and is the coefficient over √(3kT/m), with the density-of-states mass. It leaves out capture through excited or hydrogen-like states, other vibrations, Auger capture and light, so a real one can be far larger. The carrier is taken to be in its band, though many oxides trap holes by themselves. A host's atom between the sites, with an empty site beside it, has sometimes just swung aside by about 1 Å, with its bonds whole. A small v is a vacancy.", "notes_with_values_in_HSE06_unless_they_name_another_method": ["In this host HSE06 traps a hole with no defect, about 0.35 eV from its band's edge. So a defect binds one only by as much as its level is deeper than that.", "Some of these results are doubtful; see the notes after them."], "band_gap_eV": {"HSE06": 5.62, "DD-r²SCAN": 6.33, "HISS": 6.49, "r²SCAN": 4.47}, "level_above_valence_band_eV": {"HSE06": 1.39, "DD-r²SCAN": 1.83, "HISS": 2.0, "r²SCAN": 0.7}, "distance_between_the_minima_u½Å": {"HSE06": 2.67, "DD-r²SCAN": 2.72, "HISS": 2.78, "r²SCAN": 2.31}, "longest_move_of_an_atom_Å": {"HSE06": 0.2, "DD-r²SCAN": 0.2, "HISS": 0.21, "r²SCAN": 0.17}, "part_of_each_relaxation_energy_from_ions_beyond_the_cell_eV": 0.29, "states": [{"charge": -2, "net_spin_μB": 1, "structure_in_HSE06": "One Sc lies on a 7-fold site of Hf, with 7 O at 2.05 to 2.33 Å. One Mg lies on a 7-fold site of Hf, with 7 O at 2.09 to 2.53 Å. Those two atoms are 3.92 Å apart.", "relaxation_is_a_rough_one_from_an_extended_curve_in": "r²SCAN", "relaxation_energy_eV": {"HSE06": 1.22, "DD-r²SCAN": 1.37, "HISS": 1.57, "r²SCAN": 0.96}, "phonon_energy_meV": {"HSE06": 35, "DD-r²SCAN": 36, "HISS": 37, "r²SCAN": 33}, "Huang_Rhys_factor": {"HSE06": 30.0, "DD-r²SCAN": 34.0, "HISS": 39.0, "r²SCAN": 24.0}}, {"charge": -3, "net_spin_μB": 0, "structure_in_HSE06": "One Sc lies on a 7-fold site of Hf, with 7 O at 2.07 to 2.41 Å. One Mg lies on a 7-fold site of Hf, with 7 O at 2.05 to 2.56 Å. Those two atoms are 3.66 Å apart.", "relaxation_energy_eV": {"HSE06": 1.46, "DD-r²SCAN": 1.51, "HISS": 1.6, "r²SCAN": 1.24}, "phonon_energy_meV": {"HSE06": 41, "DD-r²SCAN": 41, "HISS": 41, "r²SCAN": 42}, "Huang_Rhys_factor": {"HSE06": 32.0, "DD-r²SCAN": 33.0, "HISS": 35.0, "r²SCAN": 26.0}}], "electron_capture": {"reaction": "Mg_Hf–Sc_Hf(-2) + e⁻ → Mg_Hf–Sc_Hf(-3)", "centre": "repulsive", "energy_released_eV": {"HSE06": 4.23, "DD-r²SCAN": 4.5, "HISS": 4.49, "r²SCAN": 3.77}, "Marcus's_barrier_eV": {"HSE06": 1.55, "DD-r²SCAN": 1.62, "HISS": 1.33, "r²SCAN": 1.63}, "emitted_light_eV": {"HSE06": 2.77, "DD-r²SCAN": 2.98, "HISS": 2.89, "r²SCAN": 2.53}, "its_width_at_0_K_eV": {"HSE06": 0.59, "DD-r²SCAN": 0.6, "HISS": 0.61, "r²SCAN": 0.58}, "absorbed_light_that_frees_the_carrier_eV": {"HSE06": 5.45, "DD-r²SCAN": 5.87, "HISS": 6.06}, "direct_multiphonon_cross_section_at_300_K_cm²": {"HSE06": "under 1e-24", "DD-r²SCAN": "under 1e-24", "HISS": "under 1e-24", "r²SCAN": "under 1e-24"}, "in_HSE06": {"coupling_eV_per_u½Å": 0.021, "coupling_taken_at": "Mg_Hf–Sc_Hf(-2)", "Sommerfeld_factor_at_300_K": 0.0004}}, "hole_capture": {"reaction": "Mg_Hf–Sc_Hf(-3) + h⁺ → Mg_Hf–Sc_Hf(-2)", "centre": "attractive", "energy_released_eV": {"HSE06": 1.39, "DD-r²SCAN": 1.83, "HISS": 2.0, "r²SCAN": 0.7}, "barrier_rests_on_an_extended_curve_in": "HSE06, DD-r²SCAN, HISS and r²SCAN", "barrier_on_the_curves_eV": {"HSE06": 0.0, "DD-r²SCAN": 0.04, "HISS": 0.04, "r²SCAN": 0.02}, "Marcus's_barrier_eV": {"HSE06": 0.0, "DD-r²SCAN": 0.03, "HISS": 0.03, "r²SCAN": 0.04}, "emitted_light_eV": {"HSE06": 0.17, "DD-r²SCAN": 0.46, "HISS": 0.43}, "absorbed_light_that_frees_the_carrier_eV": {"HSE06": 2.85, "DD-r²SCAN": 3.35, "HISS": 3.6, "r²SCAN": 1.93}, "doubts_on_the_cross_section": "A value over 1.7e-14 cm² passes what s-wave scattering allows at 300 K, so it only shows that the capture is very fast.", "direct_multiphonon_cross_section_at_300_K_cm²": {"HSE06": 1.2e-12, "DD-r²SCAN": 5.1e-13, "HISS": 5e-13, "r²SCAN": 5.1e-13}, "its_range_among_the_hybrids_in_decades": 0.4, "in_HSE06": {"coupling_eV_per_u½Å": 0.045, "coupling_taken_at": "Mg_Hf–Sc_Hf(-2)", "Sommerfeld_factor_at_300_K": 27.0, "coefficient_at_300_K_cm³_per_s": 8.7e-06, "cross_section_cm²": {"150 K": 2.5e-12, "450 K": 7.1e-13}, "its_activation_energy_near_300_K_eV": -0.03}}, "agreement_between_methods": {"the_level_lies": {"in the gap's lower half": "HSE06, DD-r²SCAN, HISS and r²SCAN"}, "the_lower_barrier_on_the_curves_is": {"the hole's": "HSE06, DD-r²SCAN, HISS and r²SCAN"}, "the_electron's_capture_is": {"inverted": "HSE06, DD-r²SCAN, HISS and r²SCAN"}, "the_hole's_capture_is": {"inverted": "HSE06, DD-r²SCAN and HISS", "not inverted": "r²SCAN"}, "range_of_λ_among_the_hybrids_as_percent_of_its_mean": 17}, "atoms_in_HSE06": {"orbital_that_takes_the_carrier": "By Löwdin's projections at x = 0.5 and one k-point, which can make like atoms differ, it has 69% on O3 (mostly p) and 7% on O1 (mostly p), and 2% on the half of the atoms that is furthest from the defect.", "bonds_and_near_distances_that_change_most_Å_from_-2_to_-3": ["Zr1–O3 2.252 → 1.989", "Zr1–O14 2.239 → 2.457", "O3–Sc1 2.272 → 2.089", "O6–Mg1 2.135 → 2.256", "Zr1–O13 2.102 → 2.213", "O10–Mg1 2.211 → 2.304"], "columns": "atom | place at x = 0, in Å from the defect's middle | move to x = 1, in Å | moments at x = 0 and 1, in μB | Bader charges likewise", "nearest_atoms": ["Sc1 | -1.39 -1.39 -0.03 | 0.09 0.07 -0.04 | 0.00 0.00 | 2.18 2.17", "Mg1 | 1.39 1.39 0.03 | -0.07 -0.14 -0.03 | 0.01 0.00 | 1.77 1.77", "O1 | -2.19 0.32 -0.84 | -0.09 0.01 0.00 | 0.06 0.00 | -1.36 -1.38", "O2 | -2.76 -2.38 1.18 | 0.01 0.01 -0.01 | 0.00 0.00 | -1.38 -1.39", "O3 | 0.39 -0.23 -0.85 | -0.05 -0.09 -0.04 | 0.81 0.00 | -0.88 -1.40", "O4 | -0.11 2.34 1.15 | -0.01 -0.02 -0.01 | 0.00 0.00 | -1.41 -1.41", "O5 | 1.84 0.31 1.81 | 0.00 -0.01 0.00 | 0.01 0.00 | -1.39 -1.39", "O6 | 2.56 2.73 1.20 | -0.01 -0.01 -0.01 | 0.00 0.00 | -1.41 -1.40", "O7 | -0.83 -0.38 1.79 | 0.01 0.01 0.00 | 0.00 0.00 | -1.35 -1.36", "O8 | 3.01 0.28 -0.86 | 0.03 -0.01 -0.02 | 0.03 0.00 | -1.38 -1.40", "O9 | -0.28 -2.70 -1.38 | -0.01 -0.07 0.02 | 0.00 0.00 | -1.40 -1.40", "O10 | 2.39 2.75 -1.38 | -0.01 -0.01 -0.01 | 0.00 0.00 | -1.42 -1.42", "O11 | -0.10 -2.73 1.17 | 0.01 -0.01 0.01 | 0.00 0.00 | -1.39 -1.39", "O12 | -2.98 -2.41 -1.38 | 0.00 0.00 -0.02 | 0.00 0.00 | -1.38 -1.38", "Zr1 | 0.96 -1.38 -2.70 | -0.05 0.10 0.17 | 0.01 0.00 | 2.73 2.71", "O13 | -0.08 -2.72 -3.95 | 0.00 0.03 0.03 | 0.00 0.00 | -1.39 -1.40", "O14 | 2.55 -2.36 -3.93 | 0.04 -0.03 -0.01 | 0.00 0.00 | -1.39 -1.39"]}, "curves_in_HSE06": {"columns": "x | Q in u½Å | the cell's energy in eV above its own minimum, of Mg_Hf–Sc_Hf(-2) | of Mg_Hf–Sc_Hf(-3). Brackets mark a point that the curve leaves out, as one charge's electrons are changing their state there or before it, and a dash one that wasn't obtained.", "points": ["-1.55 | -4.14 | 2.615 | 6.660", "-1.15 | -3.07 | 1.408 | 4.810", "-0.76 | -2.02 | 0.603 | 3.307", "-0.37 | -0.98 | 0.141 | 2.085", "0.00 | 0.00 | 0.000 | 1.172", "0.25 | 0.67 | 0.066 | 0.685", "0.50 | 1.33 | 0.260 | 0.318", "0.75 | 2.00 | 0.570 | 0.083", "1.00 | 2.67 | (0.937) | 0.000", "1.33 | 3.54 | (1.249) | 0.163", "1.62 | 4.32 | – | 0.627", "1.90 | 5.08 | – | 1.430", "2.18 | 5.81 | – | 2.635"]}, "host_crystal": {"primitive_cell_Å": ["0.0000 5.0511 0.0000", "-0.0077 0.0000 5.0781", "5.2654 0.0000 -0.0080"], "supercell_matrix": [[-2, 1, -1], [1, -2, -1], [-1, -2, 1]], "nearest_image_Å": 12.5, "means_over_directions_in_r²SCAN": {"optical_permittivity": 4.88, "static_permittivity": 23.6, "mean_longitudinal_optical_phonon_meV": 83}, "masses_of_one_band_and_valley_in_HSE06": {"electron": {"density_of_states": 1.8, "harmonic_mean": 1.8}, "hole": {"density_of_states": 2.5, "harmonic_mean": 1.7}}}, "notes_on_the_results": {"notes_with_values_in_HSE06_unless_they_name_another_method": ["Mg_Hf–Sc_Hf(-2) is never the lowest charge (a negative U), by at least 0.31 eV: -1 and -3 are equal at 1.70 eV from the valence band's edge.", "In the search for starts this pair at -3 lay above its separated parts at every Fermi level, so there it isn't bound, and would last only while they can't move.", "In HSE06 and DD-r²SCAN the carrier changes its orbital on the defect between the minima. The curves keep to one orbital, so barriers beyond that change are less sure."]}, "run_times": ["HSE06 relaxation and search for lower electronic states in our DFT code, 3 runs (144 atoms): 29 to 42 s each on one H100.", "HSE06 in our DFT code: both charges' relaxations, the points of both curves, and the searches for lower electronic states (144 atoms): 233 s on one H100.", "HSE06 relaxation of the perfect supercell, and band edges in the primitive cell, in our DFT code (144 atoms): 24 s on one H200.", "HSE06 electron–phonon couplings with the band edges in our DFT code (144 atoms): 153 s on one H100.", "DD-r²SCAN in our DFT code: both charges' relaxations, the points of both curves, and the searches for lower electronic states (144 atoms): 266 s on one H100.", "DD-r²SCAN relaxation of the perfect supercell, and band edges in the primitive cell, in our DFT code (144 atoms): 24 s on one H200.", "HISS in our DFT code: both charges' relaxations, the points of both curves, and the searches for lower electronic states (144 atoms): 334 s on one H100.", "HISS relaxation of the perfect supercell, and band edges in the primitive cell, in our DFT code (144 atoms): 34 s on one H200.", "r²SCAN in our DFT code: both charges' relaxations, the points of both curves, and the searches for lower electronic states (144 atoms): 1,128 s on 32 vCPUs (Intel Xeon Platinum 8488C).", "r²SCAN relaxation of the perfect supercell, and band edges in the primitive cell, in our DFT code (144 atoms): 17 s on 32 vCPUs (AMD EPYC)."]}